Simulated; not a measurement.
{"series": "Ions by the loss of Cl from BClBrₙ, in the gas", "what_changes": "the number of Br ligands, n", "about": "These values are gathered from the members' own records, and the series may have further members that aren't given here. A pair of members is compared in the methods that have both. The methods disagree on it if two put it in opposite orders, each by more than any stated margin, and it's otherwise too close to tell if one is within that margin. Signs are counted likewise. A percentage is null where the mean size is within the margin. Agreement between methods doesn't show that they're right.", "quantities": [{"quantity": "the threshold at 0 K of dissociative attachment, with the electron on what is lost, in eV", "methods_and_checks": ["A threshold is the least energy that an electron has to bring for the parts at rest, with no barrier or resonance calculated, and a negative one means that the step gives out energy. Single points in PySCF, in a triple-zeta basis with diffuse functions (quadruple zeta for CCSD(T)), on ωB97X-D3(BJ) structures, with a shared spin–orbit shift and, unless the value is vertical, zero-point energy. A member may never have been made. Each ion has the lowest form that any start reached. Other isomers weren't searched for, and may lie lower. Thresholds of attachment aren't checked against measurements."], "members": [{"member": "e⁻ + BCl → B + Cl⁻", "ωB97M-V": 1.75, "PBE0-D3(BJ)": 1.73, "r²SCAN-D4": 1.68, "B2GP-PLYP-D3(BJ)": 1.62, "CCSD(T)": 1.68}, {"member": "e⁻ + BClBr → BBr + Cl⁻", "ωB97M-V": -0.1, "PBE0-D3(BJ)": 0.33, "r²SCAN-D4": 0.4, "B2GP-PLYP-D3(BJ)": 0.11, "CCSD(T)": -0.13}, {"member": "e⁻ + BClBr2 → BBr2 + Cl⁻", "ωB97M-V": 1.54, "PBE0-D3(BJ)": 1.45, "r²SCAN-D4": 1.32, "B2GP-PLYP-D3(BJ)": 1.46, "CCSD(T)": 1.46}], "agreement": {"margin": 0.05, "all methods": {"on_each_member's_sign": {"agree": 2, "disagree": 1}, "on_each_pair's_order": {"agree": 3, "disagree": 0}}, "PBE0-D3(BJ) against ωB97M-V": {"on_each_member's_sign": {"agree": 2, "disagree": 1}, "on_each_pair's_order": {"agree": 3, "disagree": 0}, "mean_difference": 0.107, "mean_absolute_difference_as_percent_of_the_mean_size": 15.9, "mean_absolute_difference_in_changes_between_members_as_percent_of_their_mean_size": 28.1}, "r²SCAN-D4 against ωB97M-V": {"on_each_member's_sign": {"agree": 2, "disagree": 1}, "on_each_pair's_order": {"agree": 3, "disagree": 0}, "mean_difference": 0.07, "mean_absolute_difference_as_percent_of_the_mean_size": 23.3, "mean_absolute_difference_in_changes_between_members_as_percent_of_their_mean_size": 38.9}, "B2GP-PLYP-D3(BJ) against ωB97M-V": {"on_each_member's_sign": {"agree": 2, "disagree": 1}, "on_each_pair's_order": {"agree": 3, "disagree": 0}, "mean_difference": 0.0, "mean_absolute_difference_as_percent_of_the_mean_size": 12.4, "mean_absolute_difference_in_changes_between_members_as_percent_of_their_mean_size": 18.4}, "CCSD(T) against ωB97M-V": {"on_each_member's_sign": {"agree": 3, "disagree": 0}, "on_each_pair's_order": {"agree": 3, "disagree": 0}, "mean_difference": -0.06, "mean_absolute_difference_as_percent_of_the_mean_size": 5.3, "mean_absolute_difference_in_changes_between_members_as_percent_of_their_mean_size": 2.7}}}, {"quantity": "the threshold at 0 K of dissociative ionisation, in eV", "methods_and_checks": ["A threshold is the least energy that an electron has to bring for the parts at rest, with no barrier or resonance calculated, and a negative one means that the step gives out energy. Single points in PySCF, in a triple-zeta basis with diffuse functions (quadruple zeta for CCSD(T)), on ωB97X-D3(BJ) structures, with a shared spin–orbit shift and, unless the value is vertical, zero-point energy. A member may never have been made. Each ion has the lowest form that any start reached. Other isomers weren't searched for, and may lie lower. The check that follows covers only the members that are marked as within it. On 16 measured thresholds of dissociative ionisation (of halomethanes, three hydrides and three carbonyls), ωB97M-V is off by a mean of 0.25 eV (2.1%), which passes the limit of 3% that was set beforehand, as do its trends."], "members": [{"member": "e⁻ + BCl → B⁺ + Cl + 2 e⁻", "ωB97M-V": 13.59, "PBE0-D3(BJ)": 13.89, "r²SCAN-D4": 14.02, "B2GP-PLYP-D3(BJ)": 13.59, "CCSD(T)": 13.44}, {"member": "e⁻ + BClBr → BBr⁺ + Cl + 2 e⁻", "ωB97M-V": 13.18, "PBE0-D3(BJ)": 13.31, "r²SCAN-D4": 13.28, "B2GP-PLYP-D3(BJ)": 13.1, "CCSD(T)": 13.11}, {"member": "e⁻ + BClBr2 → BBr2⁺ + Cl + 2 e⁻", "ωB97M-V": 12.14, "PBE0-D3(BJ)": 12.18, "r²SCAN-D4": 12.14, "B2GP-PLYP-D3(BJ)": 12.03, "CCSD(T)": 12.11}], "agreement": {"margin": 0.05, "all methods": {"on_each_member's_sign": {"agree": 3, "disagree": 0}, "on_each_pair's_order": {"agree": 3, "disagree": 0}}, "PBE0-D3(BJ) against ωB97M-V": {"on_each_member's_sign": {"agree": 3, "disagree": 0}, "on_each_pair's_order": {"agree": 3, "disagree": 0}, "mean_difference": 0.157, "mean_absolute_difference_as_percent_of_the_mean_size": 1.2, "mean_absolute_difference_in_changes_between_members_as_percent_of_their_mean_size": 17.9}, "r²SCAN-D4 against ωB97M-V": {"on_each_member's_sign": {"agree": 3, "disagree": 0}, "on_each_pair's_order": {"agree": 3, "disagree": 0}, "mean_difference": 0.177, "mean_absolute_difference_as_percent_of_the_mean_size": 1.4, "mean_absolute_difference_in_changes_between_members_as_percent_of_their_mean_size": 29.7}, "B2GP-PLYP-D3(BJ) against ωB97M-V": {"on_each_member's_sign": {"agree": 3, "disagree": 0}, "on_each_pair's_order": {"agree": 3, "disagree": 0}, "mean_difference": -0.0633, "mean_absolute_difference_as_percent_of_the_mean_size": 0.5, "mean_absolute_difference_in_changes_between_members_as_percent_of_their_mean_size": 7.6}, "CCSD(T) against ωB97M-V": {"on_each_member's_sign": {"agree": 3, "disagree": 0}, "on_each_pair's_order": {"agree": 3, "disagree": 0}, "mean_difference": -0.0833, "mean_absolute_difference_as_percent_of_the_mean_size": 0.6, "mean_absolute_difference_in_changes_between_members_as_percent_of_their_mean_size": 8.3}}}, {"quantity": "the threshold at 0 K of dissociative attachment, with the electron on what remains, in eV", "methods_and_checks": ["A threshold is the least energy that an electron has to bring for the parts at rest, with no barrier or resonance calculated, and a negative one means that the step gives out energy. Single points in PySCF, in a triple-zeta basis with diffuse functions (quadruple zeta for CCSD(T)), on ωB97X-D3(BJ) structures, with a shared spin–orbit shift and, unless the value is vertical, zero-point energy. A member may never have been made. Each ion has the lowest form that any start reached. Other isomers weren't searched for, and may lie lower. Thresholds of attachment aren't checked against measurements."], "members": [{"member": "e⁻ + BCl → B⁻ + Cl", "ωB97M-V": 5.02, "PBE0-D3(BJ)": 4.78, "r²SCAN-D4": 4.68, "B2GP-PLYP-D3(BJ)": 4.91, "CCSD(T)": 4.95}, {"member": "e⁻ + BClBr → BBr⁻ + Cl", "ωB97M-V": 3.35, "PBE0-D3(BJ)": 3.48, "r²SCAN-D4": 3.53, "B2GP-PLYP-D3(BJ)": 3.41, "CCSD(T)": 3.23}, {"member": "e⁻ + BClBr2 → BBr2⁻ + Cl", "ωB97M-V": 3.43, "PBE0-D3(BJ)": 3.52, "r²SCAN-D4": 3.5, "B2GP-PLYP-D3(BJ)": 3.47, "CCSD(T)": 3.27}], "agreement": {"margin": 0.05, "all methods": {"on_each_member's_sign": {"agree": 3, "disagree": 0}, "on_each_pair's_order": {"agree": 2, "disagree": 0, "too_close_to_tell": 1}}, "PBE0-D3(BJ) against ωB97M-V": {"on_each_member's_sign": {"agree": 3, "disagree": 0}, "on_each_pair's_order": {"agree": 2, "disagree": 0, "too_close_to_tell": 1}, "mean_difference": -0.00667, "mean_absolute_difference_as_percent_of_the_mean_size": 3.9, "mean_absolute_difference_in_changes_between_members_as_percent_of_their_mean_size": 22.2}, "r²SCAN-D4 against ωB97M-V": {"on_each_member's_sign": {"agree": 3, "disagree": 0}, "on_each_pair's_order": {"agree": 2, "disagree": 0, "too_close_to_tell": 1}, "mean_difference": -0.03, "mean_absolute_difference_as_percent_of_the_mean_size": 5.0, "mean_absolute_difference_in_changes_between_members_as_percent_of_their_mean_size": 31.1}, "B2GP-PLYP-D3(BJ) against ωB97M-V": {"on_each_member's_sign": {"agree": 3, "disagree": 0}, "on_each_pair's_order": {"agree": 3, "disagree": 0}, "mean_difference": -0.00333, "mean_absolute_difference_as_percent_of_the_mean_size": 1.8, "mean_absolute_difference_in_changes_between_members_as_percent_of_their_mean_size": 10.2}, "CCSD(T) against ωB97M-V": {"on_each_member's_sign": {"agree": 3, "disagree": 0}, "on_each_pair's_order": {"agree": 2, "disagree": 0, "too_close_to_tell": 1}, "mean_difference": -0.117, "mean_absolute_difference_as_percent_of_the_mean_size": 3.0, "mean_absolute_difference_in_changes_between_members_as_percent_of_their_mean_size": 5.4}}}]}